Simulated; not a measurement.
{"formula": "Ce5Cm3N8", "space_group": "R-3m", "property": "band gap", "method": {"name": "HSE06, without phonons or spin–orbit coupling", "program": "dft", "known_error": "In our tests HSE06 left no gap in two magnets that are measured to have one of about 1 eV or more."}, "notes": ["The calculation keeps the crystal's symmetry, so it could miss a gap that needs orbitals or charges to order, or atoms to pair.", "The remaining notes are on the crystal's structure and ground state.", "Nearly all the compounds of Cm from which the hull is built are copies of like elements' compounds, so a missing competing phase is likelier than usual.", "r²SCAN leaves the 4f electron of trivalent Ce at the Fermi level, which can make an insulator a metal. A partly filled 4f shell has several states in r²SCAN, and a calculation can end in one that is up to 0.1 eV per atom above the lowest.", "r²SCAN can give a metal moments that are too large, or that the real one lacks, and can choose the wrong order."], "caution": "The crystal's structure or ground state is in some doubt; see the notes after the results.", "structure": {"cell": {"a": 7.158, "c": 17.56}, "sites": [["Ce", "3a", 0, 0, 0], ["Ce", "3b", 0, 0, 0.5], ["Ce", "9d", 0.5, 0, 0.5], ["Cm", "9e", 0.5, 0, 0], ["N", "6c", 0, 0, 0.2485], ["N", "18h", 0.1661, 0.8339, 0.0837]], "relaxed_in": "r²SCAN", "starting_structure": "a guess, made by putting other elements into another crystal's structure, with its cell estimated from like compounds, by learned potentials and a fit to DFT's volumes"}, "values": {"band_gap_eV": 0.0}, "ground_state": {"method": "r²SCAN", "program": "dft", "energy_above_hull_meV_per_atom": 5, "band_gap_eV": 0.0, "band_gap_with_spin_orbit_eV": 0.0, "magnetic_order": "antiferromagnetic", "kind_of_order_is_decided_in_this_method": false}, "notes_on_the_results": {"notes": ["The remaining notes are on the crystal's structure and ground state.", "The magnetic order is undecided, since the lowest states are too close to rank with confidence."]}, "run_times": {"this_property": ["HSE06 single point with band energies, 2 runs (32 atoms, 32 k-points, bands at 3 k-points, spin-polarised): 21 to 60 min each on 32 vCPUs (Intel Xeon).", "PBEsol+U single point, 3 runs (32 atoms, 4 k-points, spin-polarised): 49 s to 5.5 min each on 4 vCPUs (Intel Xeon), summing to 12 min.", "PBEsol+U search for the lowest filling of the orbitals (32 atoms, 4 k-points, spin-polarised, light settings): 13 min on 4 vCPUs (Intel Xeon).", "Together these used 45 vCPU-hours."]}}